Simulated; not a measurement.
{"formula": "Ca2ScSbO6", "space_group": "C2/m", "property": "effective masses", "method": {"name": "r²SCAN without spin–orbit coupling or phonons, as the bare bands' conductivity masses, averaged over each edge's carriers at 300 K", "program": "The DFT code and BoltzTraP2 26.3.1", "known_error": "In our tests against HSE06 with spin–orbit coupling, r²SCAN's mean masses were 8% off for the electrons of 12 semiconductors and 13% off for the holes of nine, which were mostly too light."}, "notes": ["A carrier's mass is the harmonic mean over directions.", "The distance to the next band is the least at one k-point, among the states within 0.1 eV of the edge.", "Coordinates of k are in the reciprocal axes of the conventional cell.", "The remaining notes are on the crystal's structure and ground state.", "The gap in r²SCAN is typically 20 to 30% too narrow, by our tests."], "caution": "The crystal's structure or ground state is in some doubt; see the notes after the results.", "values": {"electron_mass_mₑ": 0.66, "electron_masses_by_direction_mₑ": {"normal to the bc plane": 0.61, "along b": 0.64, "along c": 0.74}, "electron_density_of_states_mass_mₑ": 0.65, "effective_density_of_conduction_states_at_300_K_per_cm3": 1.3e+19, "conduction_bottom_at": "zone-boundary point k = (1, 0, 0)", "distance_to_the_next_conduction_band_eV": 1.51, "hole_mass_mₑ": 2.1, "hole_masses_by_direction_mₑ": {"along c": 1.5, "along b": 1.6, "normal to the bc plane": 10}, "hole_density_of_states_mass_mₑ": 3.1, "effective_density_of_valence_states_at_300_K_per_cm3": 1.4e+20, "valence_top_at": "zone-boundary point k = (1, 0, 0)", "distance_to_the_next_valence_band_eV": 0.14}, "structure": {"cell": {"a": 9.606, "b": 5.604, "c": 5.577, "beta": 125.1}, "sites": [["Ca", "4i", 0.2486, 0, 0.7295], ["Sc", "2a", 0, 0, 0], ["Sb", "2d", 0, 0.5, 0.5], ["O", "4i", 0.2584, 0, 0.1559], ["O", "8j", 0.0569, 0.2547, 0.315]], "relaxed_in": "r²SCAN", "starting_structure": "a calculated one from the Alexandria database"}, "ground_state": {"method": "r²SCAN", "program": "dft", "energy_above_hull_meV_per_atom": 23, "magnetic_order": "none"}, "notes_on_the_results": {"notes": ["The remaining notes are on the crystal's structure and ground state.", "The crystal lies 23 meV per atom above another structure of this formula, one from the Materials Project in space group P2_1/c."]}, "run_times": {"this_property": ["r²SCAN single point with band energies (10 atoms, 4×4×4 k-mesh, bands at 121 k-points): 17 s on 4 vCPUs (AMD EPYC).", "r²SCAN single point with band energies, 4 runs (10 atoms, 4×4×4 k-mesh): from 5 s (bands at 280 k-points) to 8 s (bands at 320 k-points) on 16 vCPUs (AMD EPYC), summing to 29 s.", "BoltzTraP2, band interpolation and Boltzmann transport (10 atoms, 5 bands, 641 irreducible k-points): 9 s on 4 vCPUs (AMD EPYC).", "Together these used 9.5 vCPU-minutes."]}}